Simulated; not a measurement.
{"material": "bilayer MnPS₃", "family": "van der Waals bilayers", "design": {"layer": "MnPS3"}, "joint": "bilayer MnPS₃", "method": "Two layers in vacuum, at 0 K, with their atoms and lattice relaxed in r²SCAN+rVV10 (PAW, 500 eV, and 700 eV for the lattice). They are also pressed up to 1.2 Å closer and relaxed again, and the lower minimum is kept. Stiffnesses are those between the layers' centres of mass, with each plane of atoms free to move as a whole, and that for shear is the mean of two directions. The parted layers keep the joint's lattice. Where a crystal has two unlike gaps that alternate, only one is calculated. What is given for one layer is the bottom one's, and the top one may differ. A gap under 0.05 eV is given as 0. None is given unless r²SCAN+rVV10's runs agree in each atom's moment and in the direct gap at the zone's centre, and HSE06 keeps the atoms' spins. The starting order of the spins was picked from collinear starts in one layer, in its own cell and three cells of twice the area, by single points in r²SCAN+rVV10. It needn't be the lowest, or the real crystal's. Another order replaces parallel spins, and a larger cell the layer's own, only if it is over 10 meV lower for each magnetic atom. No other spin state of the atoms, noncollinear order, order between the layers, stacking or charge-density wave is sought. The band gaps weren't checked against measurements.", "check_against_measurements": {"summary": "Against the shear modes of few-layer graphene, hBN and 18 stacks of chalcogenides, measured by Raman scattering or pump and probe, the mean shear stiffness was 38% off in a change between two of them, and it met the check's bar only without Bi₂Te₃ (Zhao et al., 2014), which had been set aside beforehand. It was too low in every case, and by 26 to 62% in the tellurides, among them MnBi₂Te₄ (Bartram et al., 2022), the only magnet or ternary, and one crystal's softer direction was threefold off (Froehlicher et al., 2017). Against breathing modes the normal stiffness was too low in 17 of 20 crystals, and most of its error is from Bi₂Te₃ and MnBi₂Te₄, whose measurements others contradict. The gap was 0.15 Å wider on average than 26 bulk crystals' (Crystallography Open Database), or 0.08 Å without the four whose outermost atoms are pnictogens. The work of separation missed its bar, and at 0.19 J/m² off in a change did no better than predicting none.", "properties": {"shear stiffness": {"bar": "met", "least_change_taken_as_resolved": "40%"}, "normal stiffness": {"bar": "missed, with an error in a change of 76% on all 20 crystals, against a bar of 28%, and 104% for predicting no change", "least_change_taken_as_resolved": "80%"}, "gap between the layers": {"bar": "missed, with an error in a change of 0.33 Å, against a bar of 0.15, and 0.64 for predicting no change", "least_change_taken_as_resolved": "0.35 Å"}}, "failed": {"work of separation": "an error in a change of 0.19 J/m², against a bar of 0.10 and 0.19 for predicting no change"}}, "caution": "Some of these results are doubtful; see the notes after them.", "start": "The layers began as they lie in a library's structure of the crystal, which a learned potential had relaxed, or had left as listed if it hardly moved it. Their gap began at 3.71 Å. Once relaxed, they were pressed 1.2 Å closer and relaxed again, which led to the same energy, within 0.002 J/m².", "spins": "Each layer of the joint began with 1 of its 2 magnetic atoms reversed. In the relaxed bilayer the magnetic atoms' moments, by Hirshfeld's division, have sizes of 4.41 μB on Mn. The cell's net moment is 0.00 μB.", "k_mesh": [11, 11], "values": {"normal_stiffness_GPa_per_nm": 53.2, "breathing_mode_per_cm": 39.5, "breathing_mode_share_of_rigid_motion": 1.0, "shear_stiffness_GPa_per_nm": 12.0, "shear_modes_per_cm": [18.5, 19.0], "gap_between_outermost_nuclei_angstrom": 3.265, "nearest_atoms": "S–P", "nearest_distance_angstrom": 3.79, "work_of_separation_J_per_m2": 0.25, "rigid_pull_angstrom_and_J_per_m2": [[-0.3545, 0.0528], [-0.1745, 0.0104], [0.0055, 0.0], [0.1855, 0.0079], [0.3655, 0.0252], [0.5455, 0.0466], [0.7255, 0.0688], [0.9055, 0.0901], [1.0855, 0.1094]], "one_layer_as_it_lies_in_the_joint": {"method": "HSE06 without spin–orbit coupling", "band_gap_eV": 3.11}, "bilayer": {"method": "HSE06 without spin–orbit coupling", "band_gap_eV": 3.04}}, "structure_before_relaxing": {"lattice_angstrom": [[6.1245, 0.0, 0.0], [-3.0622, 5.3095, 0.0], [0.0, 0.0, 25.92]], "symbols": ["Mn", "Mn", "P", "P", "S", "S", "S", "S", "S", "S", "Mn", "Mn", "P", "P", "S", "S", "S", "S", "S", "S"], "positions_angstrom": [[0.0, 3.548, 9.497], [3.062, 1.761, 9.497], [6.12, 0.0, 10.603], [0.004, 0.0, 8.391], [0.994, 1.714, 7.887], [1.977, 0.0, 11.106], [2.068, 3.595, 11.107], [4.147, 0.0, 7.887], [-2.068, 3.595, 7.887], [5.131, 1.714, 11.107], [2.02, 3.548, 16.423], [5.082, 1.761, 16.423], [2.015, 0.0, 17.529], [2.024, 0.0, 15.317], [3.014, 1.714, 14.813], [3.997, 0.0, 18.033], [-2.036, 3.595, 18.033], [0.043, 0.0, 14.814], [-0.049, 3.595, 14.813], [1.026, 1.714, 18.033]], "layer": [0, 0, 0, 0, 0, 0, 0, 0, 0, 0, 1, 1, 1, 1, 1, 1, 1, 1, 1, 1], "starting_moments_muB": [4.5, -4.5, 0.0, 0.0, 0.0, 0.0, 0.0, 0.0, 0.0, 0.0, 4.5, -4.5, 0.0, 0.0, 0.0, 0.0, 0.0, 0.0, 0.0, 0.0]}, "structure": {"lattice_angstrom": [[6.0312, 0.0, 0.0], [-3.0156, 5.226, 0.0], [0.0, 0.0, 25.92]], "symbols": ["Mn", "Mn", "P", "P", "S", "S", "S", "S", "S", "S", "Mn", "Mn", "P", "P", "S", "S", "S", "S", "S", "S"], "positions_angstrom": [[0.004, 3.483, 9.704], [3.02, 1.743, 9.704], [6.03, 0.0, 10.808], [0.003, 0.0, 8.61], [0.985, 1.699, 8.089], [1.966, 0.0, 11.317], [2.036, 3.524, 11.325], [4.073, 0.0, 8.089], [-2.031, 3.527, 8.089], [5.051, 1.702, 11.325], [1.985, 3.483, 16.21], [5.0, 1.743, 16.21], [1.985, 0.0, 17.304], [1.99, 0.0, 15.106], [2.969, 1.702, 14.59], [3.947, 0.0, 17.826], [-2.011, 3.527, 17.826], [0.023, 0.0, 14.598], [-0.047, 3.524, 14.59], [1.004, 1.699, 17.826]], "layer": [0, 0, 0, 0, 0, 0, 0, 0, 0, 0, 1, 1, 1, 1, 1, 1, 1, 1, 1, 1], "moments_muB": [4.41, -4.41, 0.0, 0.0, 0.0, 0.0, 0.0, 0.0, 0.0, 0.0, 4.41, -4.41, 0.0, 0.0, 0.0, 0.0, 0.0, 0.0, 0.0, 0.0]}, "notes_on_the_results": {"warnings": ["The band gaps are those of this static order of the spins, and the bilayer's can depend strongly on the order between its layers. r²SCAN and HSE06 can give ordered moments, and with them a gap, to a crystal that is really a metal."]}, "run_times": ["r²SCAN+rVV10 relaxation of the lattice in the DFT code, 2 runs (20 atoms): 124 to 268 s each on 32 vCPUs (AMD EPYC).", "r²SCAN+rVV10 relaxation, 3 runs (10 to 20 atoms): 26 to 61 s each on 32 vCPUs (AMD EPYC, Intel Xeon).", "r²SCAN+rVV10 single points, 66 runs (20 atoms): 22 to 122 s each on 32 vCPUs (AMD EPYC, Intel Xeon).", "r²SCAN+rVV10 and HSE06 band edges (10 atoms): 250 s on 16 vCPUs (Intel Xeon).", "r²SCAN+rVV10 and HSE06 band edges (20 atoms): 334 s on 32 vCPUs (Intel Xeon)."]}